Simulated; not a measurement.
{"material": "Cmcm Nb₂B₃(010) on I4/mcm CoSn₂(101)", "family": "joints between two conductors", "design": {"substrate": "CoSn2", "film": "Nb2B3", "fit": 1}, "method": "One abrupt interface between two stoichiometric slabs in vacuum, at 0 K, with the film strained to the substrate. Indices are on the axes of each space group's standard setting. Each crystal was relaxed beforehand in r²SCAN+rVV10 in VASP. The learned potential PET-MAD ranked its faces and endings, and with D3 chose the arrangement, and but for magnetic metals and some other magnets set the film's thinning and inner displacements and each slab's far face, which DFT holds as they are. r²SCAN+rVV10 in our DFT code (PAW, 480 eV, dipole correction) relaxed up to 6 Å on each side of the interface, and the same atoms of each slab alone, for up to three pairs of endings. The values are those of the pair with the highest work of separation less the cost of its two cuts, which is the potential's less what the bare slabs gain in DFT.", "check_against_measurements": {"summary": "The works were compared with published values for 30 pairs. The 6 pairs of solid elements, whose values rest on estimated surface energies, were 0.27 J/m² off (root mean square), but the 24 of a metal on a carbide, nitride or boride, mostly measured as liquid drops and then raised by 28% (the median by which the solid metals' calculated surface energies exceed their liquids' measured surface tensions), were 1.3 J/m² too high on average, and their differences hardly beat predicting none (1.15 against 1.26 J/m²). The work functions of 41 faces, nearly all of elements, were 0.31 eV off, and 0.11 eV too low on average. Works between other compounds, and the distance, are unchecked. About a fifth of the library was added after this comparison: most of its magnets, ordered alloys and semimetals, every crystal of over 24 atoms, and those with Pr, Nd or a noble gas.", "properties": {"work of separation": {"bar": "missed, with an error in a change of 1.18 J/m², against a bar of 0.45 and 1.44 for predicting no change", "least_change_taken_as_resolved": "1.45 J/m²"}, "contact potential": {"bar": "missed, with an error in a change of 0.41 eV, against a bar of 0.30 and 0.82 for predicting no change", "least_change_taken_as_resolved": "0.45 eV"}}}, "warnings": ["Nothing tests how far the two crystals would react in time, or whether this interface could be grown. Other faces, endings or oxygen contents can give very different values."], "substrate": {"formula": "CoSn2", "space_group": "I4/mcm", "lattice_lengths_A": [6.29, 6.29, 5.416], "face": "(101)", "cells_in_the_ending": 1, "outer_planes_before_relaxing": "Sn, Co at 0.3 Å, Sn at 0.7 Å, Sn at 2.1 Å", "on_the_relaxed_bare_face": "each element's outermost atom lies at a depth of 0.0 Å for Sn and 0.5 Å for Co", "bare_work_function_eV": 4.43}, "film": {"formula": "Nb2B3", "space_group": "Cmcm", "lattice_lengths_A": [3.302, 19.476, 3.123], "face": "(010)", "cells_in_the_ending": 1, "outer_planes_before_relaxing": "Nb, B at 0.7 Å, B at 1.7 Å, Nb at 2.6 Å", "on_the_relaxed_bare_face": "each element's outermost atom lies at a depth of 0.0 Å for Nb and 0.7 Å for B", "note": "The lattice lengths are the unstrained crystal's, and the bare levels the strained film's.", "bare_work_function_eV": 4.3}, "fit": "8 cells of Nb₂B₃(010) on 3 of CoSn₂(101), with [100] along [010], in 78.3 Å² and 214 atoms; the film is strained by −0.3% and −4.8% in the plane and +1.5% along its normal", "values": {"work_of_separation_J_per_m2": 3.06, "shortest_distance_across_A": 2.55, "contact_potential_eV": -0.14}, "standard_errors": {}, "definitions": {"work_of_separation_J_per_m2": "The energy to part the interface into two relaxed slabs, with the film still strained.", "shortest_distance_across_A": "The shortest distance between an atom of the substrate and one of the film.", "contact_potential_eV": "The film's work function less the substrate's, on the bare faces that join."}, "search": ["the learned potential PET-MAD, with D3's dispersion, relaxed 32 placings, and has a work of separation of 3.20 J/m² for this one", "CoSn₂ ends, before relaxing and in one cell of its face, in Sn, Co at 0.3 Å, Sn at 0.7 Å, Sn at 2.1 Å", "Nb₂B₃ ends, before relaxing and in one cell of its face, in Nb, B at 0.7 Å, B at 1.7 Å, Nb at 2.6 Å"], "other_endings": [], "bonding": "shortest distance across 2.55 Å (Nb–Co, the film's atom first); contacts within 1.17 times their covalent radii and 0.7 Å of both atoms' shortest: Nb–Co 5.1 per nm² at 2.55–2.94 Å, Nb–Sn 23.0 per nm² at 2.74–3.25 Å", "structure": {"cell_A": [[-3.799, 5.013, 0.0], [-8.023, -10.026, 0.0], [0.0, 0.0, 44.8]], "symbols": "Sn Co Sn Sn Co Sn Sn Co Sn Sn Co Sn Sn Co Sn Sn Co Sn Sn Co Sn Sn Co Sn Sn Co Sn Sn Co Sn Sn Co Sn Sn Co Sn Sn Co Sn Sn Co Sn Sn Co Sn Sn Co Sn Sn Co Sn Sn Co Sn Nb B B Nb B B Nb B B Nb Nb B B Nb B B Nb B B Nb Nb B B Nb B B Nb B B Nb Nb B B Nb B B Nb B B Nb Nb B B Nb B B Nb B B Nb Nb B B Nb B B Nb B B Nb Nb B B Nb B B Nb B B Nb Nb B B Nb B B Nb B B Nb Nb B B Nb B B Nb B B Nb Nb B B Nb B B Nb B B Nb Nb B B Nb B B Nb B B Nb Nb B B Nb B B Nb B B Nb Nb B B Nb B B Nb B B Nb Nb B B Nb B B Nb B B Nb Nb B B Nb B B Nb B B Nb Nb B B Nb B B Nb B B Nb", "substrate_atoms": 54, "positions_from_the_learned_potential_A": [[-6.64, 0.57, 7.08], [-5.43, -4.19, 7.64], [-4.32, -1.73, 7.56], [-5.44, 2.55, 9.06], [-0.3, -0.21, 9.54], [-4.28, -4.58, 9.84], [-4.29, -1.95, 11.14], [-1.7, -1.28, 11.53], [-5.55, 1.07, 11.83], [-4.43, -4.68, 13.19], [-3.08, -2.35, 13.56], [-4.29, 3.3, 13.89], [-5.7, 0.95, 15.28], [-4.5, -3.43, 15.52], [-3.21, -1.13, 16.02], [-4.57, 3.19, 17.54], [-6.07, -4.53, 17.49], [-3.63, -3.87, 17.91], [-1.43, 0.57, 7.08], [-4.02, 0.82, 7.64], [-2.91, 3.28, 7.56], [-8.25, -7.48, 9.06], [-6.92, -5.23, 9.54], [-2.88, 0.43, 9.84], [-2.89, 3.07, 11.14], [-8.31, -6.3, 11.53], [-8.36, -8.96, 11.83], [-3.02, 0.3, 13.19], [-9.7, -7.35, 13.53], [-7.11, -6.67, 13.88], [-8.46, -9.1, 15.16], [-3.07, 1.56, 15.44], [-9.83, -6.11, 16.0], [-7.29, -6.86, 17.39], [-4.44, 0.59, 17.57], [-1.9, 1.29, 17.66], [-8.05, -4.44, 7.08], [-10.64, -4.19, 7.64], [-5.73, -6.74, 7.56], [-6.85, -2.47, 9.06], [-5.51, -0.21, 9.54], [-9.49, -4.58, 9.84], [-5.7, -6.96, 11.14], [-6.9, -1.28, 11.53], [-6.96, -3.95, 11.83], [-9.64, -4.68, 13.21], [-8.3, -2.35, 13.53], [-5.7, -1.67, 13.91], [-7.13, -4.04, 15.2], [-9.74, -3.36, 15.54], [-8.41, -1.09, 15.95], [-5.82, -1.69, 17.64], [-11.12, -4.55, 17.61], [-8.53, -3.57, 17.88], [-3.31, 0.37, 37.72], [-5.5, 0.68, 37.01], [-4.26, 1.62, 36.05], [-4.55, -0.57, 35.12], [-4.26, 1.62, 34.23], [-5.5, 0.68, 33.33], [-3.31, 0.37, 32.43], [-5.5, 0.69, 31.51], [-4.26, 1.63, 30.55], [-4.55, -0.57, 29.8], [-4.26, 1.63, 27.92], [-4.55, -0.57, 27.17], [-3.31, 0.37, 26.2], [-5.5, 0.69, 25.28], [-3.31, 0.37, 24.39], [-4.56, -0.57, 23.48], [-2.36, -0.88, 22.59], [-4.56, -0.56, 21.65], [-3.3, 0.38, 20.79], [-3.6, -1.74, 19.89], [-5.21, 2.88, 37.72], [-3.6, -1.82, 37.01], [-2.36, -0.88, 36.05], [-2.65, -3.08, 35.12], [-2.36, -0.88, 34.23], [-3.6, -1.82, 33.33], [-5.21, 2.88, 32.43], [-3.6, -1.82, 31.51], [-2.36, -0.88, 30.55], [-2.65, -3.07, 29.8], [-2.36, -0.88, 27.92], [-2.65, -3.07, 27.17], [-5.21, 2.88, 26.2], [-3.6, -1.82, 25.28], [-5.21, 2.88, 24.39], [-2.66, -3.07, 23.48], [-4.26, 1.63, 22.59], [-2.66, -3.06, 21.64], [-5.22, 2.88, 20.78], [-5.47, 0.7, 19.89], [-5.79, -1.51, 37.72], [-7.98, -1.2, 37.01], [-6.74, -0.26, 36.05], [-7.03, -2.45, 35.12], [-6.74, -0.26, 34.23], [-7.98, -1.2, 33.33], [-5.79, -1.51, 32.43], [-7.98, -1.19, 31.51], [-6.74, -0.25, 30.55], [-7.03, -2.45, 29.8], [-6.74, -0.25, 27.92], [-7.03, -2.45, 27.17], [-5.79, -1.51, 26.2], [-7.98, -1.19, 25.28], [-5.8, -1.51, 24.38], [-7.03, -2.44, 23.47], [-4.85, -2.75, 22.56], [-7.04, -2.44, 21.63], [-5.81, -1.49, 20.74], [-6.09, -3.69, 19.88], [-3.89, -4.02, 37.72], [-6.08, -3.7, 37.01], [-4.84, -2.76, 36.05], [-5.13, -4.96, 35.12], [-4.84, -2.76, 34.23], [-6.08, -3.7, 33.33], [-3.89, -4.01, 32.43], [-6.08, -3.7, 31.51], [-4.84, -2.76, 30.55], [-5.14, -4.95, 29.8], [-4.84, -2.76, 27.92], [-5.13, -4.95, 27.17], [-3.89, -4.01, 26.2], [-6.08, -3.7, 25.28], [-3.9, -4.01, 24.38], [-5.14, -4.95, 23.47], [-6.75, -0.25, 22.56], [-5.14, -4.95, 21.63], [-3.91, -3.99, 20.75], [-8.03, -1.18, 19.84], [-8.27, -3.39, 37.72], [-6.66, -8.09, 37.01], [-9.22, -2.14, 36.05], [-9.51, -4.33, 35.12], [-9.22, -2.14, 34.23], [-6.67, -8.09, 33.33], [-8.27, -3.39, 32.43], [-6.66, -8.09, 31.51], [-9.22, -2.13, 30.55], [-9.52, -4.33, 29.8], [-9.22, -2.13, 27.92], [-9.51, -4.33, 27.17], [-8.27, -3.39, 26.2], [-6.66, -8.09, 25.28], [-8.27, -3.39, 24.39], [-9.51, -4.33, 23.49], [-7.32, -4.64, 22.57], [-9.5, -4.35, 21.65], [-8.27, -3.4, 20.76], [-8.55, -5.62, 19.88], [-6.37, -5.9, 37.72], [-8.56, -5.58, 37.01], [-7.32, -4.64, 36.05], [-7.61, -6.84, 35.12], [-7.32, -4.64, 34.23], [-8.56, -5.58, 33.33], [-6.37, -5.89, 32.43], [-8.56, -5.58, 31.51], [-7.32, -4.64, 30.55], [-7.62, -6.83, 29.8], [-7.32, -4.64, 27.92], [-7.61, -6.83, 27.17], [-6.37, -5.89, 26.2], [-8.56, -5.58, 25.28], [-6.37, -5.89, 24.39], [-7.61, -6.83, 23.49], [-9.22, -2.14, 22.57], [-7.61, -6.84, 21.66], [-6.38, -5.9, 20.76], [-6.69, -8.13, 19.94], [-10.75, -5.27, 37.72], [-1.12, 0.06, 37.01], [-7.9, -9.03, 36.05], [-3.97, 3.82, 35.12], [-7.91, -9.03, 34.23], [-1.12, 0.06, 33.33], [-10.75, -5.27, 32.43], [-1.12, 0.06, 31.51], [-7.91, -9.03, 30.55], [-3.97, 3.82, 29.8], [-7.91, -9.03, 27.92], [-3.97, 3.82, 27.17], [-10.75, -5.27, 26.2], [-1.12, 0.06, 25.28], [-10.75, -5.27, 24.39], [-3.97, 3.81, 23.5], [-9.8, -6.53, 22.59], [-3.96, 3.8, 21.68], [-10.73, -5.3, 20.78], [-3.04, 2.56, 19.93], [-8.85, -7.78, 37.72], [-3.02, 2.56, 37.01], [-9.8, -6.52, 36.05], [-2.07, 1.31, 35.12], [-9.81, -6.52, 34.23], [-3.02, 2.56, 33.33], [-8.85, -7.77, 32.43], [-3.02, 2.57, 31.51], [-9.81, -6.52, 30.55], [-2.07, 1.31, 29.8], [-9.81, -6.52, 27.92], [-2.07, 1.31, 27.17], [-8.86, -7.77, 26.2], [-3.02, 2.57, 25.28], [-8.85, -7.78, 24.39], [-2.07, 1.31, 23.49], [-7.9, -9.03, 22.59], [-2.06, 1.31, 21.67], [-8.85, -7.78, 20.78], [-1.06, 0.04, 19.96]], "relaxed_positions_A": [[-6.64, 0.57, 7.08], [-5.43, -4.19, 7.64], [-4.32, -1.73, 7.56], [-5.44, 2.55, 9.06], [-0.3, -0.21, 9.54], [-4.28, -4.58, 9.84], [-4.29, -1.95, 11.14], [-1.7, -1.28, 11.53], [-5.55, 1.07, 11.83], [-4.42, -4.68, 13.21], [-3.09, -2.37, 13.56], [-4.28, 3.28, 13.9], [-5.69, 0.94, 15.34], [-4.51, -3.45, 15.55], [-3.2, -1.16, 15.99], [-4.63, 3.16, 17.62], [-6.12, -4.53, 17.51], [-3.69, -3.88, 17.97], [-1.43, 0.57, 7.08], [-4.02, 0.82, 7.64], [-2.91, 3.28, 7.56], [-8.25, -7.48, 9.06], [-6.92, -5.23, 9.54], [-2.88, 0.43, 9.84], [-2.89, 3.07, 11.14], [-8.31, -6.3, 11.53], [-8.36, -8.96, 11.83], [-3.01, 0.3, 13.2], [-9.7, -7.33, 13.55], [-7.11, -6.67, 13.89], [-8.45, -9.1, 15.18], [-3.05, 1.53, 15.45], [-9.87, -6.13, 16.02], [-7.28, -6.87, 17.44], [-4.37, 0.54, 17.59], [-1.89, 1.26, 17.68], [-8.05, -4.44, 7.08], [-10.64, -4.19, 7.64], [-5.73, -6.74, 7.56], [-6.85, -2.47, 9.06], [-5.51, -0.21, 9.54], [-9.49, -4.58, 9.84], [-5.7, -6.96, 11.14], [-6.9, -1.28, 11.53], [-6.96, -3.95, 11.83], [-9.63, -4.68, 13.23], [-8.31, -2.35, 13.54], [-5.7, -1.67, 13.92], [-7.13, -4.02, 15.22], [-9.74, -3.36, 15.59], [-8.42, -1.09, 15.96], [-5.82, -1.64, 17.7], [-11.11, -4.59, 17.68], [-8.53, -3.58, 17.92], [-3.3, 0.38, 37.8], [-5.49, 0.69, 37.08], [-4.25, 1.63, 36.13], [-4.54, -0.56, 35.2], [-4.26, 1.63, 34.31], [-5.5, 0.7, 33.4], [-3.3, 0.38, 32.51], [-5.5, 0.7, 31.59], [-4.26, 1.64, 30.62], [-4.55, -0.56, 29.87], [-4.26, 1.64, 28.0], [-4.55, -0.56, 27.25], [-3.3, 0.38, 26.28], [-5.49, 0.7, 25.36], [-3.31, 0.38, 24.45], [-4.55, -0.55, 23.54], [-2.36, -0.87, 22.64], [-4.55, -0.54, 21.68], [-3.29, 0.4, 20.81], [-3.59, -1.75, 19.95], [-5.2, 2.89, 37.8], [-3.6, -1.81, 37.08], [-2.35, -0.87, 36.13], [-2.64, -3.06, 35.2], [-2.36, -0.87, 34.31], [-3.6, -1.81, 33.4], [-5.2, 2.89, 32.51], [-3.6, -1.81, 31.59], [-2.36, -0.87, 30.62], [-2.65, -3.06, 29.87], [-2.36, -0.87, 28.0], [-2.65, -3.06, 27.25], [-5.2, 2.89, 26.28], [-3.59, -1.81, 25.36], [-5.21, 2.89, 24.45], [-2.65, -3.06, 23.54], [-4.26, 1.64, 22.63], [-2.66, -3.05, 21.67], [-5.21, 2.89, 20.8], [-5.49, 0.72, 19.9], [-5.78, -1.5, 37.8], [-7.98, -1.19, 37.08], [-6.73, -0.25, 36.13], [-7.02, -2.44, 35.2], [-6.74, -0.25, 34.31], [-7.98, -1.18, 33.4], [-5.78, -1.5, 32.51], [-7.98, -1.18, 31.59], [-6.74, -0.24, 30.62], [-7.03, -2.44, 29.87], [-6.74, -0.24, 28.0], [-7.03, -2.44, 27.25], [-5.79, -1.5, 26.28], [-7.97, -1.18, 25.36], [-5.79, -1.49, 24.44], [-7.03, -2.43, 23.54], [-4.84, -2.74, 22.62], [-7.04, -2.42, 21.67], [-5.8, -1.47, 20.78], [-6.09, -3.67, 19.91], [-3.89, -4.0, 37.8], [-6.08, -3.69, 37.08], [-4.84, -2.75, 36.13], [-5.13, -4.94, 35.2], [-4.84, -2.75, 34.31], [-6.08, -3.69, 33.4], [-3.89, -4.0, 32.51], [-6.08, -3.69, 31.59], [-4.84, -2.75, 30.62], [-5.13, -4.94, 29.87], [-4.84, -2.75, 28.0], [-5.13, -4.94, 27.25], [-3.89, -4.0, 26.28], [-6.08, -3.69, 25.36], [-3.89, -4.0, 24.44], [-5.13, -4.94, 23.54], [-6.74, -0.24, 22.62], [-5.13, -4.93, 21.66], [-3.91, -3.98, 20.8], [-8.01, -1.18, 19.9], [-8.27, -3.38, 37.8], [-6.66, -8.08, 37.08], [-9.22, -2.13, 36.13], [-9.51, -4.32, 35.2], [-9.22, -2.12, 34.31], [-6.66, -8.08, 33.4], [-8.27, -3.38, 32.51], [-6.66, -8.08, 31.59], [-9.22, -2.12, 30.62], [-9.51, -4.32, 29.87], [-9.22, -2.12, 28.0], [-9.51, -4.32, 27.25], [-8.27, -3.38, 26.28], [-6.66, -8.08, 25.36], [-8.26, -3.38, 24.45], [-9.5, -4.32, 23.55], [-7.31, -4.63, 22.62], [-9.49, -4.34, 21.68], [-8.27, -3.39, 20.81], [-8.54, -5.62, 19.93], [-6.37, -5.88, 37.8], [-8.56, -5.57, 37.08], [-7.32, -4.63, 36.13], [-7.61, -6.82, 35.2], [-7.32, -4.63, 34.31], [-8.56, -5.57, 33.4], [-6.37, -5.88, 32.51], [-8.56, -5.57, 31.59], [-7.32, -4.63, 30.62], [-7.61, -6.82, 29.87], [-7.32, -4.63, 28.0], [-7.61, -6.82, 27.25], [-6.37, -5.88, 26.28], [-8.56, -5.57, 25.36], [-6.36, -5.88, 24.44], [-7.6, -6.82, 23.54], [-9.21, -2.12, 22.63], [-7.6, -6.83, 21.69], [-6.37, -5.89, 20.79], [-6.67, -8.12, 19.98], [-10.75, -5.26, 37.8], [-1.11, 0.07, 37.08], [-7.9, -9.02, 36.13], [-3.96, 3.83, 35.2], [-7.9, -9.02, 34.31], [-1.12, 0.07, 33.4], [-10.75, -5.26, 32.51], [-1.11, 0.07, 31.59], [-7.9, -9.02, 30.62], [-3.96, 3.83, 29.87], [-7.9, -9.02, 28.0], [-3.96, 3.83, 27.25], [-10.75, -5.26, 26.28], [-1.11, 0.07, 25.36], [-10.74, -5.26, 24.45], [-3.96, 3.82, 23.55], [-9.79, -6.52, 22.64], [-3.95, 3.81, 21.71], [-10.72, -5.29, 20.82], [-3.01, 2.58, 19.97], [-8.85, -7.76, 37.8], [-3.01, 2.57, 37.08], [-9.8, -6.51, 36.13], [-2.06, 1.32, 35.2], [-9.8, -6.51, 34.31], [-3.01, 2.58, 33.4], [-8.85, -7.76, 32.51], [-3.01, 2.58, 31.59], [-9.8, -6.51, 30.62], [-2.07, 1.32, 29.87], [-9.8, -6.51, 28.0], [-2.06, 1.32, 27.25], [-8.85, -7.76, 26.28], [-3.01, 2.58, 25.36], [-8.84, -7.77, 24.45], [-2.06, 1.32, 23.54], [-7.89, -9.02, 22.64], [-2.06, 1.32, 21.69], [-8.84, -7.78, 20.81], [-1.05, 0.04, 20.0]], "largest_force_eV_per_A": 0.028}, "run_times": ["structure search with the learned potential PET-MAD and D3 (214 atoms): 273 s on 16 vCPUs (AMD EPYC).", "r²SCAN+rVV10 relaxation of a slab in our DFT code, 3 runs (54 to 214 atoms): 118 to 1,054 s each on 16 vCPUs (AMD EPYC, Intel Xeon).", "r²SCAN+rVV10 single point of a slab in our DFT code (214 atoms): 541 s on 60 vCPUs (Intel Xeon).", "r²SCAN+rVV10 single point of a slab in our DFT code, 2 runs (54 to 160 atoms): 119 to 321 s each on 16 vCPUs (AMD EPYC)."]}